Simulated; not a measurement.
{"formula": "BaGd2Sc2O7", "space_group": "P4_2/mnm", "property": "effective masses", "method": {"name": "r²SCAN without spin–orbit coupling or phonons, as the bare bands' conductivity masses, averaged over each edge's carriers at 300 K", "program": "The DFT code and BoltzTraP2 26.3.1", "known_error": "We have no test on magnets or on bands as narrow as its holes', whose masses depend strongly on the functional, and whose real carriers often hop as small polarons."}, "notes": ["A carrier's mass is the harmonic mean over directions.", "The distance to the next band is the least at one k-point, among the states within 0.1 eV of the edge.", "Spin–orbit coupling on its heavy atoms can change the masses markedly.", "The moments are held in their order, which a real crystal may have lost at 300 K. Another order, even of nearly the same energy, can halve or double a heavy mass.", "Coordinates of k are in the reciprocal axes of the conventional cell.", "The remaining notes are on the crystal's structure and ground state.", "The gap in r²SCAN is typically 20 to 30% too narrow, by our tests.", "r²SCAN can choose the wrong magnetic order, or give one to a crystal that really has none."], "caution": "The crystal's structure or ground state is in some doubt; see the notes after the results.", "structure": {"cell": {"a": 5.78, "c": 19.909}, "sites": [["Ba", "4f", 0.2387, 0.2387, 0], ["Gd", "8j", 0.2195, 0.2195, 0.1854], ["Sc", "8j", 0.2406, 0.2406, 0.3958], ["O", "4e", 0, 0, 0.0951], ["O", "4e", 0, 0, 0.3667], ["O", "4g", 0.2859, 0.7141, 0], ["O", "8h", 0, 0.5, 0.1171], ["O", "8j", 0.3207, 0.3207, 0.2876]], "relaxed_in": "r²SCAN", "starting_structure": "a calculated one from the Materials Project"}, "values": {"electron_mass_mₑ": 1.1, "electron_masses_by_direction_mₑ": {"in the ab plane": 0.71, "along c": 28}, "electron_density_of_states_mass_mₑ": 1.5, "effective_density_of_conduction_states_at_300_K_per_cm3": 4.7e+19, "conduction_bottom_at": "Γ", "distance_to_the_next_conduction_band_of_its_spin_eV": 0.0, "hole_mass_mₑ": 4.9, "hole_masses_by_direction_mₑ": {"in the ab plane": 5.5, "along c": 4.0}, "hole_density_of_states_mass_mₑ": 8.1, "effective_density_of_valence_states_at_300_K_per_cm3": 5.8e+20, "valence_top_at": "near k = (0.25, 0.25, 0)", "distance_to_the_next_valence_band_of_its_spin_eV": 0.0}, "ground_state": {"method": "r²SCAN", "program": "dft", "energy_above_hull_meV_per_atom": 0, "magnetic_order": "antiferromagnetic", "kind_of_order_is_decided_in_this_method": false}, "notes_on_the_results": {"notes": ["The remaining notes are on the crystal's structure and ground state.", "The magnetic order is undecided, since the lowest states are too close to rank with confidence.", "The gap depends on the order: in r²SCAN and on the same k-points, another state, with a net moment of 3.5 μB per formula unit, has a gap that is 0.07 eV narrower."]}, "run_times": {"this_property": ["r²SCAN single point with band energies, 10 runs (48 atoms, 64 k-points, spin-polarised): from 63 s (bands at 1 k-point) to 6.0 min (bands at 160 k-points) on 16 vCPUs (AMD EPYC), summing to 32 min.", "BoltzTraP2, band interpolation and Boltzmann transport (48 atoms, 46 bands, 492 irreducible k-points): 10 s on 4 vCPUs (AMD EPYC).", "Together these used 8.5 vCPU-hours."]}}